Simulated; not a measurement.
{"formula": "Tl3BSe3", "space_group": "P2_1/m", "property": "point defect", "of": {"defect": "Si on B's site"}, "method": {"name": "r²SCAN+rVV10 supercell at one k-point, searched from several starting structures in PBEsol, corrected for its size, and set against HSE06's band edges", "program": "VASP 6.6.1, with our DFT code for the band edges and the permittivity, and pydefect 0.10.1 for the correction"}, "notes": ["Charges from +1 to −1 were calculated, in a supercell of 56 atoms whose images lie 12.2 Å apart. There, at one mean-value k-point, away from Γ, VASP relaxed eleven defect structures with PBEsol, and then, with r²SCAN+rVV10, the best at each charge that the defect held. A relaxation stops, often at its first step in the second functional, once it is predicted to gain under 4 meV more in the first or 8 meV in the second, and that gain is counted. One that runs out of steps may have up to 50 meV left. The size correction (after Kumagai and Oba) uses a static permittivity of 22 to 32 by axis.", "The remaining notes are on the crystal's structure and ground state.", "Without spin–orbit coupling, a narrow gap in r²SCAN+rVV10 of a compound of Sb, Te, Hg or Tl can be too wide as well as too narrow.", "With spin–orbit coupling a gap in r²SCAN+rVV10 is usually too narrow, so it needn't be nearer the real one than the gap without."], "caution": "Some of these results are doubtful; see the notes after them.", "values": {"host_band_gap_eV": 1.23, "stable_charges": [1, 0, -1], "transition_levels": [{"charges": "+1/0", "above_valence_band_eV": 0.66, "below_conduction_band_eV": 0.57}, {"charges": "0/-1", "above_valence_band_eV": 0.68, "below_conduction_band_eV": 0.55}], "formation_energy_with_fermi_level_at_valence_band_top_eV": {"+1": 0.69, "0": 1.35, "-1": 2.04}, "formation_energy_with_fermi_level_in_mid_gap_eV": 1.31, "growth_for_these_energies": {"favours_the_defect": "most", "chemical_potentials_from_elements_at_0_K_eV": {"Si": -1.61, "B": -0.28}, "in_equilibrium_with": ["solid Tl₄B₉Se₉ (structure by analogy)", "solid Tl₂Se (structure by analogy)", "solid Tl₄SiSe₄ from the Materials Project"]}, "unpaired_electrons": {"+1": 0, "0": 1, "-1": 0}, "capture_of_a_carrier": {"charge_before": 0, "captures": "hole", "zero_phonon_line_eV": 0.66, "relaxation_energy_eV": 0.44, "mean_phonon_energy_meV": 19, "huang_rhys_factor": 22.6, "classical_barrier_to_nonradiative_capture_eV": 0.03, "emission_peak_if_radiative_eV": null, "emission_width_at_300_K_eV": null}}, "structure": {"cell": {"a": 5.546, "b": 10.098, "c": 6.832, "beta": 97.01}, "sites": [["Tl", "2e", 0.1921, 0.25, 0.0201], ["Tl", "4f", 0.2679, 0.5571, 0.6672], ["B", "2e", 0.6071, 0.25, 0.7389], ["Se", "2e", 0.3106, 0.25, 0.5519], ["Se", "4f", 0.2456, 0.5822, 0.1669]], "relaxed_in": "r²SCAN+rVV10", "starting_structure": "a measured one from the Crystallography Open Database"}, "ground_state": {"method": "r²SCAN+rVV10", "program": "our DFT code", "energy_above_hull_meV_per_atom": 0, "magnetic_order": "none"}, "notes_on_the_results": {"notes": ["Aligned by the mean electrostatic potential, HSE06's valence-band top lies 0.10 eV below r²SCAN+rVV10's, and its conduction-band bottom 0.09 eV above r²SCAN+rVV10's, whose gap is 1.05 eV with the supercell's settings. These values leave out spin–orbit coupling, which narrows the ground state's gap by 0.14 eV. Unless it is said below, a deep level stays put while those edges move, so its depth changes by that edge's shift.", "At a charge of +1, it has 3 Se at 2.17 Å, where B had 3 Se at 1.96 Å. At a charge of 0, with one unpaired electron and 54% of the atoms' spin on one Si, one Tl and one Se, it has 3 Se at 2.24 Å, where B had 3 Se at 1.96 Å, and lies 0.6 Å off the site. At a charge of −1, it has 3 Se at 2.32 Å, where B had 3 Se at 1.96 Å, and lies 0.8 Å off the site.", "At a charge of 0 the defect can capture a hole from the valence-band top, which frees 0.66 eV. The atoms then move, by 6.2 amu^½ Å in mass-weighted distance, and give 0.44 eV to phonons, so the emission peaks at 0.22 eV. Of that relaxation, 0.10 eV is the correction for the cell's size, mostly for the ions' polarisation beyond it. The motion and its forces are only those within the cell. By the forces that set off that motion, the phonons' mean energy is 19 meV, and so the Huang–Rhys factor is 23. That makes the band 0.22 eV wide at half its height in the cold, and 0.36 eV at 300 K. The two states' parabolas cross 0.03 eV up, which is the classical barrier to capture without light. Any error in HSE06's gap passes into these energies. Stiff modes rule the phonons' mean energy, so the Huang–Rhys factor is a lower bound. By these energies so much of what the capture frees goes to phonons that it would hardly give light, so its peak and width are only for information. In our tests in GaN, this method's emission peaks were 0.15 to 0.9 eV too low.", "The charge 0 is stable by only 0.01 eV, which is within this method's error, so it may not be stable at all. Only the nearest neighbours are listed, so longer bonds may be left out."], "on_the_method": {"known_error": "Twenty donors' levels were 0.15 eV from measured ones on average, but the seven deeper than 0.1 eV were 0.4 off and the worst 1.4; formation energies were 0.5 eV off for Schottky and Frenkel pairs, nearly all in halides, and a like calculation of neutral oxygen vacancies was 0.8 eV off."}}, "run_times": {"this_property": ["Our DFT code, r²SCAN single point (14 atoms, 24 k-points): 13 s on 4 vCPUs (AMD EPYC).", "Our DFT code, r²SCAN single point (14 atoms, 108 k-points): 11 s on 16 vCPUs (AMD EPYC).", "Our DFT code, r²SCAN single point with band energies, 3 runs (14 atoms, 24 k-points): from 10 s (bands at 57 k-points) to 13 s (bands at 78 k-points) on 16 vCPUs (AMD EPYC), summing to 33 s.", "Our DFT code, HSE06 single point with band energies (14 atoms, 40 k-points, bands at 5 k-points): 4.2 min on 16 vCPUs (AMD EPYC).", "Our DFT code, r²SCAN single point with band energies (14 atoms, 72 k-points, bands at 4 k-points): 17 s on 4 vCPUs (AMD EPYC).", "Our DFT code, r²SCAN DFPT Γ-point phonons, permittivity and Born charges with their ground state (14 atoms, 60 k-points, further k-points of its own for the field's response): 2.7 min on 16 vCPUs (AMD EPYC).", "pydefect, finite-size charge corrections, 12 runs: 2 to 3 s each on 4 vCPUs (AMD EPYC), summing to 28 s.", "Its runs, timed or not, include those on the perfect crystal, and any on an element, but not those behind its hull of competing phases."]}}